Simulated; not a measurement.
{"film": "amorphous Ga–Zn oxide (Ga:Zn = 2:1)", "defect": "one added O", "series": "Added O atoms in amorphous Ga–Zn oxide (Ga:Zn = 2:1), from site to site", "method": "Plane-wave PAW DFT in our DFT code, at the one k-point (¼, ¼, ¼) and at the film's own fixed lattice. r²SCAN found the structures, with the middle of a smooth cutoff at 330 eV in the searches and then at 540 eV. HSE06, DD-PBE0 and HISS are single points at those structures, at 510 eV. DD-PBE0 has 1/ε∞ = 0.313 of exact exchange, by the film's calculated ε∞, and HISS is a double range-separated hybrid. An even number of electrons was relaxed without spin, and then tested for a lower magnetic state in r²SCAN, but in the hybrids only at a peroxide's saddles with a narrow gap. \"HSE06, relaxed\" is no single point, but has each structure converged again in HSE06. At each charge DFT relaxed starting structures about the site. Where a first round of those gave a form of the wanted sort, with an even number of electrons, a learned potential proposed more. The lowest form of that sort was taken, which needn't be the lowest in the cell. Where hops were searched, it then settled, step by step, into any lower minimum that it reaches with its charge kept, either over less than 0.2 eV or, if that minimum is no hop away, by a way no higher than its lowest hop. The film wasn't annealed about it. At −2 the added O is an oxide ion like the rest, and is taken to be the one that is left over when all O are matched to the perfect film's sites by the least movement. At 0 two O are bonded, as a peroxide. The first starts lay within about 3.5 Å of the chosen O, and were followed wherever they relaxed to. The charge −1, which has one hole within 4.2 Å of the added O, was searched from their forms. A single hole counts as trapped if two atoms have at least 0.45 of its spin in r²SCAN, by Hirshfeld's moments. r²SCAN tends to spread a hole, and to distort the film too little about it. It may find none where a hybrid would, and the hybrids' single points may bind one too weakly. That, or a missed form, would make the correlation energy U too low. So a hole was also relaxed in HSE06 directly, with the metals pushed back from one O near the defect, and the spin set there. It began from r²SCAN's lowest minimum, or from the form with no hole, and r²SCAN's starts may include its result. In \"HSE06, relaxed\", levels and comparisons between sites take the lower of the two forms, unless that hole went over 4.2 Å away. Where it's over 0.1 eV the lower, those comparisons leave out the other methods' values that involve this charge, as a film's means always do. They leave out those values in every method where HSE06's hole didn't stay at the defect, and r²SCAN's lies over 0.2 eV above one that spread or went elsewhere. A formation energy has the Fermi level at the same method's conduction edge, counts O from ½O₂ at rest, and has Kumagai and Oba's correction for a charge's images. A level (q/q′) is the Fermi level at which those charges' lowest forms tie. Unless they say otherwise, levels are counted from the same method's conduction edge in the perfect cell, with its atoms at rest, so a positive one is in the band. The valence edge is that cell's highest filled level, and a level under it means that the holes would rather be in the band. Two charges' forms may lie at different places, and what is calculated from both then includes the energy of that move. The edges are from a 2×2×2 mesh through Γ. Electrons that spread over more than a quarter of the atoms are the band's, and give no value. Atoms' charges and spins, lengths and harmonic wavenumbers are r²SCAN's, the last with all but the defect's own atoms held. A free energy adds the ideal gases, those atoms' modes and an O₂'s spin states, less the chosen O's three modes for each O of the film that those atoms include or replace, and no other change in the film's vibrations or edges. To see whether the glass itself had relaxed, each of r²SCAN's forms was undone and relaxed, which can miss a gain. A form one hop away wasn't, and may include one. It's the end of a hop that was recorded, and others may end lower. In, Ga and Zn count as bonded to O, F or N within 2.65, 2.35 and 2.5 Å, and to Cl within 0.35 more. Two anions are bonded within 2.1 Å, or 2.3 with Cl. A metal's count of O leaves out an added O₂. Its bond to O is broken or made if it passes that length by 0.15 Å on both sides. Coordinates are in Å from the middle of the defect's anions, or from the O that has most of a lone hole, as are a form's distances to the chosen site and to other forms. The film's change leaves out any atom that is added or taken out, with its bonds.", "film's_making": "The film is modelled by 8 cubic, periodic and stoichiometric cells of 168 atoms, with no surface and no hydrogen of their own. A learned potential cooled each from a melt, at 10 K/ps from 1,900 to 700 K, at no pressure. r²SCAN relaxed the cells to zero pressure, though a cube keeps a shear stress of about 1 GPa, and aged them: it put a vacancy (neutral, and +2) or a proton at each O, or a hydride beside each metal atom, relaxed, undid that and relaxed again, and kept any form that was over 0.04 eV lower with no O–O or metal–metal bond. A wider search can still find lower ones. A sputtered or ALD film isn't made so, and its structure may differ.", "known_errors": "At 30 sites of ten such defects in three compositions, r²SCAN's search was repeated with up to twice the starts and other random shakes. Of their 55 forms, 51 kept their energy within 0.05 eV. The other four differed by 0.3 to 0.5 eV (20 to 35% of r²SCAN's mean gap), two each way, so a search can miss a lower form. In cells four times as large, relaxed again in r²SCAN at the lower cutoff and with no new search, 55 formation energies moved by 0.13 eV, and 39 levels by 0.12 (root mean squares; both about 9% of that gap). Those of charged added O, of two holes and of two trapped electrons moved by up to 0.5. At the same structures, 16 r²SCAN levels differed in VASP by 0.04 eV, and 47 formation energies by 0.08 (root mean squares; 3 and 6% of that gap). From each method's conduction edge, 27 two-electron levels of added O, and of N, F or Cl in an O's place, lay on average 0.60 eV higher in r²SCAN than in the RPA with G₀W₀'s edge, and 0.42 higher in HSE06 (20 and 14% of G₀W₀'s gap). DD-PBE0's and HISS's differed from the RPA's by 2 and 4% of it (root mean squares).", "lab_check": "No energy or level of this defect in an amorphous film was compared with a measurement, so those and their trends with composition are unchecked. We found no sound measured energy of a peroxide of In, Ga or Zn. In crystals, the enthalpies of making Li₂O₂, SrO₂ and BaO₂ from their metals' oxides and O₂ were compared with measured ones, at 298 K and with r²SCAN's harmonic modes. HSE06's were too high by 0.29 eV for each added O (a root mean square; 49% of their size), which misses our bar of 0.2 eV, DD-PBE0's by 49%, HISS's by 41% and r²SCAN's by 27%. HSE06's changes between metals were off by 17% of the measured changes, within our bar of 50%. HSE06's gap of amorphous InGaZnO₄ is 21% under measured ones, and DD-PBE0's and HISS's are 8 to 9% over.", "cell": {"atoms": "Ga48 Zn24 O96", "side_Å": 12.84, "film's_density_g/cm³": 5.08}, "site": "cell 6, site 79, an O that was chosen at random, apart from its cell's others", "cell's_gap_eV": {"r²SCAN": 2.04, "HSE06": 3.28, "DD-PBE0": 4.63, "HISS": 4.24, "HSE06, relaxed": 3.31}, "calculated_static_permittivity_in_the_correction": 10.4, "charges": [{"charge": "0", "starting_structures": "51", "it_is": "a peroxide ion", "bonds": ["O–O at 1.492 Å"], "its_anions": [{"atom": "O", "its_metals_(and_how_many_O_each_has)": "Ga at 1.89 Å (4 O), Ga at 2.00 Å (5 O), Zn at 2.45 Å (4 O)", "Bader_charge_e": -0.76}, {"atom": "O", "its_metals_(and_how_many_O_each_has)": "Zn at 1.97 Å (4 O), Ga at 2.07 Å (5 O)", "Bader_charge_e": -0.66}], "from_the_chosen_site_Å": 2.5, "film's_change": {"furthest_move": "Zn by 0.46 Å"}, "atoms_within_3.5_Å_xyz": "O -0.20 0.59 0.41; O 0.20 -0.59 -0.41; Zn 0.58 -1.59 1.23; Ga -1.74 1.04 -0.58; Ga 0.89 0.24 -2.19; Ga 1.35 1.79 0.80; O 2.13 0.96 -0.99; O -0.65 1.40 -2.08; O -1.27 -1.76 1.68; O 2.18 0.31 1.70; O -2.94 -0.29 -0.80; Zn 3.29 -0.46 0.30; O 1.28 -1.47 -2.76; O -2.26 2.46 0.52; O 0.27 2.98 1.75", "its_own_atoms'_wavenumbers_cm⁻¹": [861, 584, 512, 365, 301, 263], "formation_energy_eV": {"r²SCAN": 0.93, "HSE06": 1.13, "DD-PBE0": 1.12, "HISS": 1.07, "HSE06, relaxed": 1.12}, "to_add_for_a_free_energy_eV": {"against": "0.2 bar of O₂"}}, {"charge": "−1", "starting_structures": "14", "its_anions": [{"atom": "O", "its_metals_(and_how_many_O_each_has)": "Ga at 2.03 Å (5 O), Zn at 2.04 Å (5 O), Zn at 2.05 Å (5 O), Zn at 2.06 Å (5 O)", "Bader_charge_e": -1.06, "spin": 0.42}], "atoms_with_at_least_0.1_of_the_hole's_spin": [{"atom": "O", "its_metals_(and_how_many_O_each_has)": "Ga at 2.03 Å (5 O), Zn at 2.04 Å (5 O), Zn at 2.05 Å (5 O), Zn at 2.06 Å (5 O)", "Bader_charge_e": -1.06, "spin": 0.42, "is_the_defect's_own_atom": true}, {"atom": "O", "its_metals_(and_how_many_O_each_has)": "Ga at 1.87 Å (4 O), Ga at 1.89 Å (5 O), Zn at 2.29 Å (5 O)", "Bader_charge_e": -1.16, "spin": 0.29, "from_the_first_Å": 2.33, "is_the_defect's_own_atom": false}, {"atom": "O", "its_metals_(and_how_many_O_each_has)": "Ga at 1.82 Å (4 O), Zn at 1.94 Å (5 O), Zn at 2.02 Å (5 O)", "Bader_charge_e": -1.21, "spin": 0.14, "from_the_first_Å": 2.63, "is_the_defect's_own_atom": false}], "from_the_chosen_site_Å": 4.69, "film's_change": {"furthest_move": "O by 0.55 Å", "move_over_0.5_Å": "1 O"}, "atoms_within_3.5_Å_xyz": "O 0.00 0.00 0.00; Ga 0.77 1.58 1.01; Zn -1.60 0.95 -0.83; Zn 1.60 -1.25 -0.32; Zn -1.18 -1.55 0.66; O 2.11 0.98 -0.17; O -2.35 -0.92 -0.76; O -0.63 2.57 0.13; O 0.43 0.76 2.61; O 0.23 -2.75 -0.12; O -1.15 0.98 -2.72; O 2.42 -1.46 1.52; O -0.58 -1.90 2.54; Ga 2.15 2.00 -1.74; Zn -1.27 -0.05 3.17; O -2.74 -0.49 2.05", "formation_energy_eV": {"r²SCAN": -0.19, "HSE06": 0.07, "DD-PBE0": -0.47, "HISS": -0.3, "HSE06, relaxed": 0.01}, "of_which_the_images'_correction_in_r²SCAN_eV": 0.13, "the_hole_as_it_relaxed_in_HSE06_directly,_with_that_method's_lengths_and_spins": {"its_anions": [{"atom": "O", "its_metals_(and_how_many_O_each_has)": "Ga at 2.04 Å (5 O), Zn at 2.05 Å (5 O), Zn at 2.09 Å (5 O), Zn at 2.15 Å (5 O)", "spin": 0.51}], "atoms_with_at_least_0.1_of_the_hole's_spin": [{"atom": "O", "its_metals_(and_how_many_O_each_has)": "Ga at 2.04 Å (5 O), Zn at 2.05 Å (5 O), Zn at 2.09 Å (5 O), Zn at 2.15 Å (5 O)", "spin": 0.51, "is_the_defect's_own_atom": true}, {"atom": "O", "its_metals_(and_how_many_O_each_has)": "Ga at 1.87 Å (4 O), Ga at 1.88 Å (5 O), Zn at 2.39 Å (5 O)", "spin": 0.35, "from_the_first_Å": 2.23, "is_the_defect's_own_atom": false}], "from_the_chosen_site_Å": 4.59, "from_the_other_charges'_forms_Å": {"0": 5.8, "−2": 0.1}, "film's_change": {"furthest_move": "O by 0.54 Å", "move_over_0.5_Å": "1 O"}, "formation_energy_eV": {"HSE06, relaxed": 0.01}}}, {"charge": "−2", "starting_structures": "39", "it_is": "an oxide ion", "its_anions": [{"atom": "O", "its_metals_(and_how_many_O_each_has)": "Ga at 1.92 Å (5 O), Zn at 1.97 Å (4 O), Zn at 2.03 Å (5 O), Zn at 2.06 Å (5 O)", "Bader_charge_e": -1.31}], "from_the_chosen_site_Å": 4.53, "film's_change": {"furthest_move": "O by 1.11 Å", "move_over_0.5_Å": "1 O and 1 Zn", "bonds_broken": "1 Ga–O and 1 Zn–O"}, "atoms_within_3.5_Å_xyz": "O 0.00 0.00 0.00; Ga 0.74 1.52 0.91; Zn 1.41 -1.33 -0.36; Zn -1.63 0.87 -0.84; Zn -1.28 -1.50 0.59; O -0.71 2.55 0.06; O 0.31 0.77 2.58; O 2.33 1.40 -0.13; O -2.52 -0.93 -0.80; O 0.05 -2.83 -0.15; O 2.28 -1.48 1.46; O -1.32 1.01 -2.75; O -0.72 -1.91 2.50; Zn -1.38 -0.05 3.11; Ga 2.06 2.10 -1.83", "its_own_atoms'_wavenumbers_cm⁻¹": [558, 493, 336], "highest_filled_Kohn–Sham_level,_where_it's_over_the_valence_edge_and_lies_at_the_defect,_from_the_conduction_edge_eV": {"r²SCAN": -1.41, "HSE06": -2.62, "DD-PBE0": -3.95, "HISS": -3.55, "HSE06, relaxed": -2.64}, "formation_energy_eV": {"r²SCAN": -1.61, "HSE06": -1.9, "DD-PBE0": -3.06, "HISS": -2.78, "HSE06, relaxed": -1.94}, "of_which_the_images'_correction_in_r²SCAN_eV": 0.52, "to_add_for_a_free_energy_eV": {"against": "0.2 bar of O₂"}}], "between_the_charges'_forms_in_r²SCAN_Å": {"0 and −1": 5.9, "0 and −2": 5.7, "−1 and −2": 0.2}, "levels_from_the_conduction_edge_eV": {"(0/−2)": {"r²SCAN": -1.27, "HSE06": -1.52, "DD-PBE0": -2.09, "HISS": -1.92, "HSE06, relaxed": -1.53}, "(0/−1)": {"r²SCAN": -1.12, "HSE06": -1.06, "DD-PBE0": -1.59, "HISS": -1.37, "HSE06, relaxed": -1.11}, "(−1/−2)": {"r²SCAN": -1.42, "HSE06": -1.97, "DD-PBE0": -2.59, "HISS": -2.48, "HSE06, relaxed": -1.94}}, "those_levels_over_the_valence_edge_eV": {"(0/−2)": {"r²SCAN": 0.77, "HSE06": 1.76, "DD-PBE0": 2.55, "HISS": 2.32, "HSE06, relaxed": 1.78}, "(0/−1)": {"r²SCAN": 0.92, "HSE06": 2.21, "DD-PBE0": 3.05, "HISS": 2.87, "HSE06, relaxed": 2.19}, "(−1/−2)": {"r²SCAN": 0.61, "HSE06": 1.31, "DD-PBE0": 2.04, "HISS": 1.76, "HSE06, relaxed": 1.36}}, "correlation_energy_U,_the_second_electron's_level_less_the_first's_eV": {"r²SCAN": -0.3, "HSE06": -0.9, "DD-PBE0": -1.0, "HISS": -1.11, "HSE06, relaxed": -0.83}, "stablest_of_these_charges_at_the_conduction_edge,_before_any_hop": {"r²SCAN": "−2", "HSE06": "−2", "DD-PBE0": "−2", "HISS": "−2", "HSE06, relaxed": "−2"}, "those_methods_agree_on_it": true, "notes": ["At charge −2, this is the form into which it settled while its hops were searched, 0.16 eV under the first search's lowest in r²SCAN."], "note_on_the_runs": "A run of rough relaxations has up to four, with the time of all and the steps of the longest.", "run_times": ["rough r²SCAN relaxations of a search, in our DFT code, 44 runs (168 to 169 atoms): 83 to 1,620 s each on 4 vCPUs (AMD EPYC, Intel Xeon).", "relaxations with a learned potential, and not DFT, 2 runs (169 atoms): 5 to 7 s each on one shared H100.", "r²SCAN relaxation and single point, in our DFT code, 6 runs (168 to 169 atoms): 157 to 543 s each on 8 vCPUs (AMD EPYC, AMD EPYC 9755, Intel Xeon).", "single points in HSE06, DD-PBE0, HISS, with the search for lower states, in our DFT code, 6 runs (168 to 169 atoms): 36 to 147 s each on one H100.", "HSE06 relaxation and single point, in our DFT code, 8 runs (168 to 169 atoms): 20 to 64 s each on one H100.", "r²SCAN force constants by finite differences, in our DFT code, 4 runs (168 to 169 atoms): 172 to 425 s each on 8 vCPUs (AMD EPYC, AMD EPYC 9755, Intel Xeon).", "the molecule O₂ in each method, in our DFT code (2 atoms): 43 s on one H200.", "single points in r²SCAN, HSE06, DD-PBE0, HISS, with the search for lower states, in our DFT code (168 atoms): 120 s on one H100.", "single points in HSE06, with the search for lower states, in our DFT code (168 atoms): 36 s on one H100."]}